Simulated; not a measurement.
{"formula": "Ta3CAs", "space_group": "Cmcm", "property": "relaxed structure and formation energy", "method": {"name": "r²SCAN", "program": "dft", "known_error": "On compounds other than oxides and halides in our tests, it missed measured formation enthalpies by 0.06 eV per atom and volumes by 1.6% on average. Its competing phases and elements may have used any of our builds. Put on one zero, their energies agreed within 0.13 meV per atom in nine of ten, but about one magnetic run in fifty ended in another state."}, "notes": ["A learned potential took the relaxation's first steps, and DFT finished it. No distortion of lower symmetry was looked for, except any that an order of spins or orbitals brings, so the crystal may be unstable against one.", "The values with spin–orbit coupling rest on a further run, with no atom moved. All the others leave it out.", "The hull is built from a list of measured and predicted phases of these elements, in the same method. Most of those were relaxed by a learned potential and then loosely by DFT, which in a few left the potential's cell as it was.", "In our tests the cohesive energies of 22 transition metals missed by 0.4 eV per atom on average, and a compound carries its elements' errors in proportion.", "The states at the Fermi level are averaged over about 0.1 eV.", "A label such as Ta1 counts that element's sites, in the structure's order.", "Our list of phases has no other structure of this formula, so none was compared."], "values": {"formation_energy_eV_per_atom": -0.562, "energy_above_hull_meV_per_atom": 111, "cohesive_energy_eV_per_atom": 7.43, "band_gap_eV": 0.0, "states_at_fermi_level_per_eV_per_atom": 0.39, "unenhanced_sommerfeld_coefficient_mJ_per_K2_per_mol_of_atoms": 0.91, "density_g_per_cm3": 14.26, "volume_Å3_per_atom": 14.66, "magnetic_order": "none", "formation_energy_with_spin_orbit_eV_per_atom": -0.564, "band_gap_with_spin_orbit_eV": 0.0, "states_at_fermi_level_with_spin_orbit_per_eV_per_atom": 0.4, "dimensions_of_bonding": 3, "is_polar": false, "nearest_neighbours_Å": {"Ta–C": 2.11, "Ta–As": 2.62}, "neighbours": {"Ta1": "2 C at 2.11 Å (149° apart), 2 As at 2.62 Å and 10 Ta (4 at 3.02, 4 at 3.11 and 2 at 3.33 Å) [1 more As at 3.38 Å]", "Ta2": "2 C at 2.22 Å (97° apart), 3 As (2 at 2.69 and 1 at 2.76 Å) and 10 Ta at 2.95 to 3.33 Å", "C": "6 Ta (2 at 2.11 and 4 at 2.22 Å)", "As": "8 Ta (2 at 2.62, 4 at 2.69 and 2 at 2.76 Å)"}, "lowest_mixture_of_other_formulas": [{"formula": "Ta2C", "space_group": "P-3m1", "share_of_atoms": 0.6, "formation_energy_eV_per_atom": -0.698, "structure_is_from": "the Materials Project"}, {"formula": "TaAs", "space_group": "I4_1md", "share_of_atoms": 0.4, "formation_energy_eV_per_atom": -0.636, "structure_is_from": "the Materials Project"}], "energy_above_that_mixture_meV_per_atom": 111}, "structure": {"cell": {"a": 3.331, "b": 10.821, "c": 8.136}, "sites": [["Ta", "4c", 0, 0.052, 0.25], ["Ta", "8f", 0, 0.3706, 0.0566], ["C", "4a", 0, 0, 0], ["As", "4c", 0, 0.7395, 0.25]], "relaxed_in": "r²SCAN", "before_relaxation": {"source": "a calculated one from the Alexandria database", "space_group": "Cmcm", "cell": {"a": 3.33, "b": 10.944, "c": 8.186}, "sites": [["Ta", "4c", 0, 0.0532, 0.25], ["Ta", "8f", 0, 0.371, 0.0564], ["C", "4a", 0, 0, 0], ["As", "4c", 0, 0.7397, 0.25]]}}, "notes_on_the_results": {"notes": ["Through its 2 C and 2 As, Ta1 shares edges with 6 Ta, and corners with 12 Ta (Ta–C/As–Ta 79 to 180°). Through its 2 C and 3 As, Ta2 shares edges with 9 Ta, and corners with 13 Ta (Ta–C/As–Ta 88 to 180°).", "The formation energy is relative to bcc Ta, graphite and black As (not its usual form).", "The relaxed crystal is itself among the listed phases, one built by analogy with a form of V₃CAs.", "No lower state came from starting with parallel spins."]}, "run_times": {"relaxation_and_ground_state": ["The learned potential PET-MAD, first guess at the structure, which DFT may not use (10 atoms): 12 s on 4 vCPUs (AMD EPYC).", "r²SCAN single point, 5 runs (10 atoms): from 17 s (288 k-points, light settings) to 39 s (600 k-points) on 4 vCPUs (Intel Xeon), summing to 2.4 min.", "r²SCAN relaxation (10 atoms, 288 k-points, 7 steps): 32 s on 16 vCPUs (Intel Xeon).", "r²SCAN single point with band energies (10 atoms, 288 k-points, bands at 274 k-points): 10 s on 16 vCPUs (AMD EPYC).", "r²SCAN single point with density of states (10 atoms, 144 k-points, 1,152-point k-mesh for the density of states): 19 s on 16 vCPUs (Intel Xeon).", "r²SCAN+SOC single point with density of states (10 atoms, 144 k-points, 1,152-point k-mesh for the density of states): 34 s on 16 vCPUs (Intel Xeon).", "Together these used 36 vCPU-minutes."]}}